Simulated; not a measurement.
{"formula": "Y2MgVO6", "space_group": "P2_1/c", "property": "dielectric response", "method": {"name": "r²SCAN+U (U = 1 eV on V) finite displacements for the vibrations and the Born charges, by forces and Berry phases, and HSE06 perturbation theory for the electronic permittivity, at 0 K, in its magnetic order and averaged over that order's domains", "program": "dft", "known_error": "In our tests of this method on magnetic insulators in which HSE06 gave a value, most of them with a U, the electronic permittivity was typically 5% from the measured one (12 crystals, whose mean errors reached 10%), and the static one typically 7% (15, many measured at room temperature, whose mean errors reached 21%)."}, "notes": ["Perturbation theory here doesn't take r²SCAN with spin, so the electronic permittivity is HSE06's, on the same structure.", "The indices and the reflectance, at normal incidence, hold well below the gap and above the vibrations, and the polarisability is by Clausius and Mossotti's relation. A single permittivity is a mean over directions, and the single index and the reflectance follow from the mean electronic permittivity. The principal indices are listed lowest first, and the birefringence is their spread.", "Tensors have x along a and y in the plane of a and b, and a Born tensor is that of the atom at its site's listed position, with a row for each direction of the field. An element's sites are numbered in the structure's order.", "The listed frequencies are harmonic, at Γ and transverse, with each degenerate set given once. Stability away from Γ wasn't calculated.", "The remaining notes are on the crystal's structure and ground state.", "r²SCAN+U can choose the wrong magnetic order, or give one to a crystal that really has none.", "A U can give moments to a compound with one d electron that really has none, as it does the metal SrVO₃, and VO₂, whose ions really pair."], "caution": "Some of these results are doubtful; see the notes after them.", "structure": {"cell": {"a": 5.282, "b": 5.609, "c": 9.129, "beta": 124.96}, "sites": [["Y", "4e", 0.2265, 0.0688, 0.7482], ["Mg", "2a", 0, 0, 0], ["V", "2d", 0.5, 0, 0.5], ["O", "4e", 0.1455, 0.1906, 0.4463], ["O", "4e", 0.2529, 0.7036, 0.4398], ["O", "4e", 0.3708, 0.0366, 0.2623]], "relaxed_in": "r²SCAN+U (U = 1 eV on V)", "starting_structure": "a calculated one from the Alexandria database"}, "values": {"static_permittivity": 21.4, "electronic_permittivity": 4.35, "ionic_permittivity": 17.0, "refractive_index": 2.09, "principal_refractive_indices": [2.074, 2.077, 2.105], "birefringence": 0.031, "reflectance_below_the_gap": 0.124, "electronic_polarisability_Å3_per_formula_unit": 14.0, "static_permittivity_tensor": [[20.1, 0, -2.0], [0, 18.2, 0], [-2.0, 0, 25.9]], "electronic_permittivity_tensor": [[4.3, 0, 0.01], [0, 4.31, 0], [0.01, 0, 4.43]], "born_charges_e": [{"site": "Y", "mean": 3.85, "tensor": [[3.92, 0.22, 0.21], [0.17, 3.92, 0.11], [-0.15, 0.51, 3.71]]}, {"site": "Mg", "mean": 2.41, "tensor": [[2.27, 0.22, -0.29], [-0.13, 2.45, 0], [0.2, 0.13, 2.52]]}, {"site": "V", "mean": 4.83, "tensor": [[4.57, 0.07, -0.48], [0.33, 4.51, -0.29], [-0.05, -0.11, 5.43]]}, {"site": "O1", "mean": -2.42, "tensor": [[-2.77, 0.36, -0.09], [0.31, -2.28, 0.18], [-0.23, 0.12, -2.21]]}, {"site": "O2", "mean": -2.46, "tensor": [[-2.13, -0.35, -0.32], [-0.33, -3.08, -0.51], [-0.33, -0.5, -2.18]]}, {"site": "O3", "mean": -2.59, "tensor": [[-2.44, 0.25, 0.58], [0.29, -2.05, 0.29], [0.63, 0.32, -3.29]]}], "infrared_active_frequencies_cm-1": [97, 135, 146, 179, 201, 208, 219, 235, 244, 284, 305, 316, 327, 341, 344, 353, 368, 390, 396, 399, 403, 411, 432, 452, 461, 501, 508, 517, 540, 552, 569, 574, 633], "permittivity_that_each_adds": [0.09, 0.02, 0.3, 4.14, 0.0, 1.7, 0.88, 0.0, 1.45, 0.95, 0.16, 0.83, 0.1, 1.27, 0.55, 0.63, 0.43, 0.09, 0.5, 0.16, 0.76, 0.42, 0.75, 0.11, 0.19, 0.02, 0.01, 0.01, 0.09, 0.04, 0.2, 0.2, 0.0], "other_optical_frequencies_cm-1": [144, 150, 165, 174, 179, 215, 266, 275, 304, 309, 344, 345, 376, 418, 448, 471, 473, 479, 491, 517, 547, 626, 700, 705], "highest_polar_longitudinal_frequency_cm-1": 752}, "ground_state": {"method": "r²SCAN+U", "program": "dft", "energy_above_hull_meV_per_atom": 5, "magnetic_order": "antiferromagnetic"}, "notes_on_the_results": {"notes": ["Of the 17.0 that the ions add to the mean permittivity, 4.14 comes from the vibration at 179 cm⁻¹ (kinetic energy 58% O and 29% Y), 1.70 from that at 208 cm⁻¹ (34% Y, 28% O, 24% V and 14% Mg) and 1.45 from that at 244 cm⁻¹ (45% Y, 31% O and 17% V). The lowest vibration that adds 0.1 or more is at 146 cm⁻¹ (74% Y and 20% V), and adds 0.30. The polar vibrations' mean frequency, weighted by what each adds and taken over inverse squares, is 241 cm⁻¹.", "The lowest optical vibration's kinetic energy is 69% Y, 16% O and 15% V, and the highest one's 100% O.", "Where the gap without exact exchange is narrow or closed, as it is here, HSE06's electronic permittivity can be far off.", "The structure's symmetry forbids piezoelectricity.", "For comparison, the crystal was relaxed again and calculated wholly in PBEsol, with a U of 2.4 eV on V. Its volume there is 1.0% smaller. Its gap on the k-mesh is then 1.34 eV. That gives a mean electronic permittivity of 5.10 and a static one of 22.2, with the lowest vibration at 93 cm⁻¹. That relaxation, and any run in PBEsol with phonons or Berry phases, count in this record's times, but not in its values."]}, "run_times": {"this_property": ["r²SCAN+U finite-difference Γ-point phonons with their ground state (40 atoms, 48 k-points, spin-polarised): 88 min on 16 vCPUs (AMD EPYC).", "r²SCAN+U single point with Berry-phase polarisation, 61 runs (40 atoms, 140 k-points, spin-polarised): 1.8 to 8.2 min each on 16 vCPUs, summing to 3.6 h.", "HSE06 single point (40 atoms, 16 k-points, spin-polarised): 28 min on 16 vCPUs (Intel Xeon).", "HSE06 DFPT permittivity and Born charges with their ground state (40 atoms, 16 k-points, further k-points of its own for the field's response, spin-polarised): 22 min on 32 vCPUs (Intel Xeon).", "PBEsol+U single point, 3 runs (40 atoms, spin-polarised): from 18 s (24 k-points) to 74 s (96 k-points) on 16 vCPUs (AMD EPYC), summing to 1.9 min.", "PBEsol+U search for the lowest filling of the orbitals (40 atoms, 6 k-points, spin-polarised, light settings): 5.0 min on 4 vCPUs (AMD EPYC).", "PBEsol+U relaxation (40 atoms, 24 k-points, spin-polarised, 7 steps): 45 s on 16 vCPUs (AMD EPYC).", "PBEsol+U single point with band energies, 3 runs (40 atoms, 96 k-points, spin-polarised): from 58 s (bands at 10 k-points) to 2.0 min (bands at 82 k-points) on 16 vCPUs (AMD EPYC), summing to 4.4 min.", "PBEsol+U DFPT Γ-point phonons, permittivity and Born charges with their ground state (40 atoms, 48 k-points, further k-points of its own for the field's response, spin-polarised): 30 min on 16 vCPUs (Intel Xeon).", "Together these used 111 vCPU-hours."]}}